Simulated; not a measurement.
{"formula": "TmCu2Ge2", "space_group": "I4/mmm", "property": "optical response and colour of a metal", "method": {"name": "r²SCAN", "program": "our DFT code", "known_error": "In our tests on 21 metals, its reflectance near 633 nm missed the measured one by 4 percentage points in the median, but by 19 to 28 in copper, TiN and AuAl₂, and in an earlier test by 38 in VN."}, "notes": ["The spectrum is that of independent particles, without local fields or spin–orbit coupling. The free electrons' damping isn't calculated, but taken as 0.1 eV. The transitions between bands are smeared by 0.1 eV, and their lifetimes, which would smooth peaks and dips, are left out.", "A reflectance is a flat surface's at normal incidence, and the colour is that of its mirror reflection in daylight. They and ε are means over polarisations. The film is free-standing and has that mean ε, and the sunlight is AM1.5G. The sphere is far smaller than the wavelength, and a value for a range is a mean over photon energy. The dip is the lowest clear local minimum from 390 to 750 nm, and its place is only rough.", "r²SCAN puts the filled d bands of Cu too high, so any transitions from them begin too low, in a true metal by some tenths of an eV. The 4f electrons of Tm are held in the core, so every transition from or to them is missing.", "The lowest plasmon is taken as the first energy at which ε₁ rises through zero with an ε₂ under 2, or under 5 if that zero is sharp. The strongest peak of energy loss can lie far higher. Over 8 eV ε₁ often grazes zero, so the plasmon can be many eV wide, and another zero could have counted. Its energy hasn't been tested against measurement.", "The remaining notes are on the crystal's structure and ground state.", "Tm is calculated as trivalent, with its 4f electrons held in the core, so their moment and levels are left out. Its PAW file is pslibrary's, regenerated with an added f projector that was set by agreement with VASP."], "caution": "The crystal's structure or ground state is in some doubt; see the notes after the results.", "structure": {"cell": {"a": 3.984, "c": 10.262}, "sites": [["Tm", "2a", 0, 0, 0], ["Cu", "4d", 0, 0.5, 0.25], ["Ge", "4e", 0, 0, 0.382]], "relaxed_in": "r²SCAN", "starting_structure": "a calculated one from the Materials Project"}, "values": {"unscreened_plasma_energy_of_free_electrons_eV": 4.74, "least_unscreened_plasma_energy_over_polarisations_eV": 4.31, "polarisation_of_plasmon_and_onset": "across c", "lowest_plasmon_eV": 16.56, "interband_onset_eV": 0.37, "reflectance_percent": {"450 nm": 48, "550 nm": 48, "633 nm": 51, "650 nm": 53}, "permittivity_at_633_nm": {"ε1": -1.9, "ε2": 16}, "dip_in_reflectance": {"wavelength_nm": 510, "reflectance_percent": 44}, "interband_ε2": {"0.5 eV": 20, "0.75 eV": 30, "1 eV": 31, "1.25 eV": 27, "1.5 eV": 27, "2 eV": 15, "3 eV": 13, "5 eV": 10}, "plasmonic_quality_−ε1/ε2_at_633_nm": 0.12, "colour_CIELAB": {"L*": 75, "a*": 4, "b*": 1, "C*": 4}, "sunlight_absorbed_by_an_opaque_piece_percent": 44, "daylight_through_a_10_nm_film_percent": 31, "width_of_hyperbolic_range_eV": 0.0, "absorption_of_a_small_sphere_in_water_um2_per_um3": {"400 to 700 nm": 16, "700 to 1350 nm": 5.4}, "mean_interband_ε2_from_800_to_2500_nm": 28}, "ground_state": {"method": "r²SCAN", "program": "our DFT code", "energy_above_hull_meV_per_atom": 0, "magnetic_order_without_4f_moments": "none"}, "notes_on_the_results": {"notes": ["The free electrons' plasma energy is 4.74 eV (4.9 across c and 4.3 along c). The plasmon is given for light polarised across c, where the crystal conducts best. That polarisation's ε₁ first rises through zero at 0.82 eV, but with an ε₂ of 20 that is too damped to count as a plasmon. The lowest zero that is sharp, or has little loss, is the plasmon at 16.56 eV.", "Up to 8 eV, the mean ε₂ of the transitions between bands has a local peak of 32 at 1.0 eV. For light polarised across c, the ε₂ of the transitions between bands first reaches 1 at 0.37 eV. A clear window, in which it stays under 1 just above the plasmon, is looked for only where the plasmon lies under 5 eV.", "At 633 nm, by axis, ε is 0.11 + 13i across c and −5.8 + 21i along c. Depending on the polarisation, it reflects 47% across c and 60% along c, a contrast of 13 points.", "The absorption of a small sphere of it in water has no strong, clear peak between 0.5 and 5 eV, but rises to 49 μm² per μm³ by 5 eV. The sphere's plasmon needs ε₁ near −3.5 and a small ε₂.", "From 1.96 eV to 3.36 eV, ε₁ is negative for one polarisation and positive for another, and that is the widest of several such stretches. But to count as hyperbolic it has to be larger in size than ε₂ in both, and no such range is 0.05 eV wide. Within that stretch it comes nearest at 2.33 eV, where ε is 2.6 + 12i across c and −3.2 + 15i along c.", "The remaining notes are on the crystal's structure and ground state.", "Learned potentials relaxed some other structures of this formula and put them higher, and DFT didn't calculate them, so one may still be lower."]}, "run_times": {"this_property": ["Our DFT code, r²SCAN single point with independent-particle optics (5 atoms, 864 k-points, 30 empty bands): 3.4 min on 4 vCPUs (AMD EPYC)."]}}